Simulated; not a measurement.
{"formula": "Fe6CoPt", "space_group": "R-3m", "property": "optical response and colour of a metal", "method": {"name": "r²SCAN", "program": "dft", "known_error": "In our tests on 21 metals, its reflectance near 633 nm missed the measured one by 4 percentage points in the median, but by 19 to 28 in copper, TiN and AuAl₂, and in an earlier test by 38 in VN."}, "notes": ["The spectrum is that of independent particles, without local fields or spin–orbit coupling. The free electrons' damping isn't calculated, but taken as 0.1 eV. The transitions between bands are smeared by 0.1 eV, and their lifetimes, which would smooth peaks and dips, are left out.", "A reflectance is a flat surface's at normal incidence, and the colour is that of its mirror reflection in daylight. They and ε are means over polarisations. The film is free-standing and has that mean ε, and the sunlight is AM1.5G. The sphere is far smaller than the wavelength, and a value for a range is a mean over photon energy. The dip is the lowest clear local minimum from 390 to 750 nm, and its place is only rough.", "These are the figures of the magnetic order that is given, and can change much with that order. The plasma energy and colour can be far off if the moments are false.", "The lowest plasmon is taken as the first energy at which ε₁ rises through zero with an ε₂ under 2, or under 5 if that zero is sharp. The strongest peak of energy loss can lie far higher. Over 8 eV ε₁ often grazes zero, so the plasmon can be many eV wide, and another zero could have counted. Its energy hasn't been tested against measurement.", "The remaining notes are on the crystal's structure and ground state.", "r²SCAN puts the magnetic metals Cr, Fe and Co too low in energy beside many of their compounds, so one that has been made can seem unstable, most of all where that element is among its competing phases.", "r²SCAN can give a metal moments that are too large, or that the real one lacks, and can choose the wrong order."], "values": {"unscreened_plasma_energy_of_free_electrons_eV": 5.74, "least_unscreened_plasma_energy_over_polarisations_eV": 5.65, "polarisation_of_plasmon_and_onset": "none, as they are those of the mean ε", "lowest_plasmon_eV": 14.94, "interband_onset_eV": null, "reflectance_percent": {"450 nm": 56, "550 nm": 57, "633 nm": 58, "650 nm": 58}, "permittivity_at_633_nm": {"ε1": -4.1, "ε2": 20}, "dip_in_reflectance": {"wavelength_nm": 410, "reflectance_percent": 48}, "interband_ε2": {"0.5 eV": 61, "0.75 eV": 56, "1 eV": 34, "1.25 eV": 30, "1.5 eV": 24, "2 eV": 20, "3 eV": 13, "5 eV": 5.7}, "plasmonic_quality_−ε1/ε2_at_633_nm": 0.21, "colour_CIELAB": {"L*": 80, "a*": -1, "b*": 2, "C*": 2}, "sunlight_absorbed_by_an_opaque_piece_percent": 35, "daylight_through_a_10_nm_film_percent": 22, "width_of_hyperbolic_range_eV": 0.0, "absorption_of_a_small_sphere_in_water_um2_per_um3": {"400 to 700 nm": 16, "700 to 1350 nm": 4.7}, "mean_interband_ε2_from_800_to_2500_nm": 41}, "structure": {"cell": {"a": 4.105, "c": 20.119}, "sites": [["Fe", "6c", 0, 0, 0.1207], ["Fe", "6c", 0, 0, 0.2505], ["Fe", "6c", 0, 0, 0.3714], ["Co", "3a", 0, 0, 0], ["Pt", "3b", 0, 0, 0.5]], "relaxed_in": "r²SCAN", "starting_structure": "a calculated one from the Alexandria database"}, "ground_state": {"method": "r²SCAN", "program": "dft", "energy_above_hull_meV_per_atom": 17, "magnetic_order": "ferromagnetic"}, "notes_on_the_results": {"notes": ["The free electrons' plasma energy is 5.74 eV (5.7 across c and 5.9 along c). The mean ε₁ first rises through zero at 8.47 eV, but with an ε₂ of 2.9 that is too damped to count as a plasmon. With such a loss a zero counts only if its width is under a fifth of its energy, and this one's width is 6.61 eV. The lowest zero that is sharp, or has little loss, is the plasmon at 14.94 eV.", "The mean ε₂ of the transitions between bands is already over 1 at 0.3 eV, the lowest energy that is looked at, so no onset is given. A clear window, in which it stays under 1 just above the plasmon, is looked for only where the plasmon lies under 5 eV.", "The absorption of a small sphere of it in water has no strong, clear peak between 0.5 and 5 eV, but rises to 94 μm² per μm³ by 5 eV. The sphere's plasmon needs ε₁ near −3.5 and a small ε₂.", "From 3.05 eV to 3.28 eV, ε₁ is negative for one polarisation and positive for another. But to count as hyperbolic it has to be larger in size than ε₂ in both, and no such range is 0.05 eV wide. Within that stretch it comes nearest at 3.18 eV, where ε is −1.1 + 15i across c and 1.0 + 15i along c."]}, "run_times": {"this_property": ["r²SCAN single point with independent-particle optics (8 atoms, 864 k-points, 150 bands, k·p interpolation between the k-points, spin-polarised): 9.2 min on 4 vCPUs (Intel Xeon)."]}}